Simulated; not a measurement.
{"property": "capture of carriers at a defect's level", "host": "monoclinic ZrO₂", "formula": "ZrO2", "space_group": "P2_1/c", "defect": "Hg on a site of Zr", "symbol": "Hg_Zr", "level": "(0/-1)", "method": "Every value is calculated by DFT, and not measured, in our plane-wave PAW DFT code. Each is under its method's name: the screened hybrid HSE06; DD-r²SCAN, which is r²SCAN with a share of 1/ε∞ = 0.206 of unscreened exact exchange; the middle-range hybrid HISS; or plain r²SCAN, whose gap is too narrow. The cell has 144 sites, on r²SCAN's lattice, with one mean-value k-point and smooth cutoffs centred on 510 eV (HSE06 and HISS) and 540 eV (DD-r²SCAN and r²SCAN). Each charge's start came from a search of many sites, shapes and spins in r²SCAN and HSE06. HSE06 relaxed those starts. To find two states that a downhill path joins, one charge's structure is then given the other charge and relaxed. Each method relaxed both states at those spins, and followed each along the line through the minima, with closed shells kept unpolarised. Lower electronic states were searched for at both minima's structures, and not at the other points. The points take a looser SCF tolerance than the default, which moved a test's energy by under 0.2 meV. Where the carrier leaves its orbital on the defect, the difference of the two curves is extended as a straight line. Levels have Kumagai and Oba's correction (Phys. Rev. B 89, 195205), and count from that method's own band edges. The ions beyond the cell are added, as a second vibration that a point charge displaces, to the relaxation energies, Huang–Rhys factors, light, barriers and cross-sections. Cross-sections follow Alkauskas, Yan and Van de Walle (Phys. Rev. B 90, 075202), on each method's anharmonic curves. All take HSE06's electron–phonon coupling with the bands within 26 meV of the edge, uncorrected for the cell's charge, and a point charge's Sommerfeld factor at HSE06's harmonic mean mass. That analysis is by our own code. There is no spin–orbit coupling, dispersion term, vibrational entropy or narrowing of the gap by vibrations.", "lab_check": {"result": "This kind missed most of the marks that were set before it was compared with measurements. Only its levels passed. The figures are HSE06's, mostly for Si, Ge and GaN, and no gate oxide or silicon nitride was checked.", "levels": "Passed in HSE06 and DD-r²SCAN, and missed in the other two. 55 of 57 were found, and missed by 0.13 eV on average (10% of the gap), and by up to 0.67. DD-r²SCAN's missed by 0.13, HISS's by 0.18 and r²SCAN's by 0.28. Differences within a host missed by 0.14 eV, which is 90% of their mean size, though those over 0.2 eV had the right sign in 93% of pairs. The only three in oxides (Ga₂O₃ and ZnO) were all about 0.4 eV too shallow (34 to 71% of their depth). HSE06's gaps of GaN and AlN are 8% too narrow, and the other hybrids' 5 to 16% too wide. Oxides' gaps may be further off.", "relaxation_energies": "Missed. 20 were too large by 0.17 eV on average (53% of the measured mean), as an offset and not a factor, and the other hybrids' were larger still. In GaN about 0.07 eV of that comes from how the measured ones are defined. Changes within a host were good to 28%, and those over 0.1 eV had the right sign in 96% of pairs. Ten phonon energies were 37% too low, largely as they leave out the ions beyond the cell.", "light": "Missed. All 16 energies were too low, by 0.45 eV on average (17%; DD-r²SCAN's missed by 12% and HISS's by 11%) and by up to 1.3 in ZnO, though changes over 0.2 eV within a host all had the right sign. Ten widths in GaN were within 11% on average, but their order was unreliable.", "cross_sections": "Missed badly. 30 of 44 got a value. The 16 that release under three times their relaxation energy were off by a median factor of 10, and by up to 10⁵. The other 14 were off by a median factor of about 6,000, and by up to 10¹⁰ or more, nearly all too low, as were all 7 at attractive centres.", "barriers": "Missed. The cross-sections' own had a value for only 11, which missed by 0.02 eV on average, or as much as their size. Of the 16 classical barriers on the curves, 8 were under 0.1 eV, and the rest were 0.12 to 2.3 eV. So a high barrier or a small cross-section here doesn't show that the real capture is slow."}, "known_error": "A random sample, of 69 levels of 25 defects, was repeated in HSE06 in a cell about twice as large, at one k-point. In gaps over 2 eV the levels moved by 0.3% of the gap on average, the relaxation energies by 1.5% of their mean and the barriers by 5% of theirs. In narrower gaps those were 1.3%, 7% and 27%, the last mostly in a few cases. Cross-sections typically moved under twofold, but at worst by over 10⁵ (in Ge). By the later, fuller set of those repeats, about one in nine distances between the minima, and one in seven Huang–Rhys factors, moved by 10% or more. Searching 26 crossings in all coordinates changed their barriers by about 20% of their mean, and lowered 5 by over 0.1 eV. In a small cell, VASP's HSE06 repeated 172 sums of the two relaxation energies to 0.3% of their mean in the wider gaps, and to 0.5% in the narrower. In one more it ended in another electronic state, and was 55% higher. A barrier that rests on an extended curve is rough. Searching 47 defects again, with three times the random moves, found a state that was over 0.1 eV lower at 5 of their 154 stable charges (3%), all in oxides.", "definitions": "Q is the mass-weighted distance along the straight line from the higher charge's minimum (x = 0) to the lower's (x = 1). A charge's relaxation energy is its energy at the other's structure above its own minimum. Its phonon energy is from the cell's curvature along Q about that minimum, and its Huang–Rhys factor counts the phonons in its relaxation. A barrier on the curves is the least classical energy at which the two states meet, with the carrier at its band's edge. Tunnelling or a crossing off the line can make a real activation energy far lower, and a repulsive centre's field adds to it. Marcus's is (released − λ)²/4λ, for the mean relaxation energy λ, where the two are within twofold. A capture is inverted if it releases more than the final charge's relaxation energy. Light's energies are vertical ones, between the level and that band's edge. They're given where they lie in the gap and both charges keep the carrier on the defect, and don't show that it glows. A width is at half height, for a Gaussian. It takes one vibration along the line for all those in the cell, and so is narrower than they would give wherever soft and stiff ones both take part. A cross-section is for direct capture by many phonons alone, into one final structure, and is the coefficient over √(3kT/m), with the density-of-states mass. It leaves out capture through excited or hydrogen-like states, other vibrations, Auger capture and light, so a real one can be far larger. The carrier is taken to be in its band, though many oxides trap holes by themselves. A host's atom between the sites, with an empty site beside it, has sometimes just swung aside by about 1 Å, with its bonds whole. A small v is a vacancy.", "notes_with_values_in_HSE06_unless_they_name_another_method": ["In this host HSE06 traps a hole with no defect, about 0.18 eV from its band's edge. So a defect binds one only by as much as its level is deeper than that.", "Some of these results are doubtful; see the notes after them."], "band_gap_eV": {"HSE06": 5.29, "DD-r²SCAN": 6.01, "HISS": 6.14, "r²SCAN": 4.15}, "level_above_valence_band_eV": {"HSE06": 0.93, "DD-r²SCAN": 1.19, "HISS": 1.29, "r²SCAN": 0.39}, "distance_between_the_minima_u½Å": {"HSE06": 2.99, "DD-r²SCAN": 3.79, "HISS": 4.97, "r²SCAN": 2.72}, "longest_move_of_an_atom_Å": {"HSE06": 0.23, "DD-r²SCAN": 0.29, "HISS": 0.37, "r²SCAN": 0.19}, "part_of_each_relaxation_energy_from_ions_beyond_the_cell_eV": 0.27, "states": [{"charge": 0, "net_spin_μB": 0, "structure_in_HSE06": "One Hg lies on a 7-fold site of Zr, with 6 O at 1.99 to 2.43 Å.", "relaxation_energy_eV": {"HSE06": 0.98, "DD-r²SCAN": 1.26, "HISS": 1.86, "r²SCAN": 0.62}, "phonon_energy_meV": {"HSE06": 30, "DD-r²SCAN": 30, "HISS": 32, "r²SCAN": 25}, "Huang_Rhys_factor": {"HSE06": 27.0, "DD-r²SCAN": 36.0, "HISS": 52.0, "r²SCAN": 17.0}}, {"charge": -1, "net_spin_μB": 1, "structure_in_HSE06": "One Hg lies on a 7-fold site of Zr, with 7 O at 2.11 to 2.62 Å.", "relaxation_energy_eV": {"HSE06": 1.19, "DD-r²SCAN": 1.22, "HISS": 1.43, "r²SCAN": 0.91}, "phonon_energy_meV": {"HSE06": 26, "DD-r²SCAN": 20, "HISS": 22, "r²SCAN": 25}, "Huang_Rhys_factor": {"HSE06": 38.0, "DD-r²SCAN": 51.0, "HISS": 57.0, "r²SCAN": 29.0}}], "electron_capture": {"reaction": "Hg_Zr(0) + e⁻ → Hg_Zr(-1)", "centre": "neutral", "energy_released_eV": {"HSE06": 4.36, "DD-r²SCAN": 4.82, "HISS": 4.85, "r²SCAN": 3.76}, "barrier_on_the_curves_eV": {"DD-r²SCAN": "over 2.5", "HISS": "over 2.5"}, "Marcus's_barrier_eV": {"HSE06": 2.49, "DD-r²SCAN": "over 2.5", "HISS": 1.56, "r²SCAN": "over 2.5"}, "emitted_light_eV": {"HSE06": 3.18, "DD-r²SCAN": 3.6, "HISS": 3.42, "r²SCAN": 2.85}, "its_width_at_0_K_eV": {"HSE06": 0.55, "DD-r²SCAN": 0.54, "HISS": 0.55, "r²SCAN": 0.5}, "doubts_on_the_cross_section": "In HSE06 the capture releases over three times its relaxation energy, where one vibration gives far too little, and other routes usually take over.", "direct_multiphonon_cross_section_at_300_K_cm²": {"HSE06": "under 1e-24", "DD-r²SCAN": "under 1e-24", "HISS": "under 1e-24", "r²SCAN": "under 1e-24"}, "in_HSE06": {"coupling_eV_per_u½Å": 0.052, "coupling_taken_at": "Hg_Zr(-1)", "Sommerfeld_factor_at_300_K": 1.0}}, "hole_capture": {"reaction": "Hg_Zr(-1) + h⁺ → Hg_Zr(0)", "centre": "attractive", "energy_released_eV": {"HSE06": 0.93, "DD-r²SCAN": 1.19, "HISS": 1.29, "r²SCAN": 0.39}, "barrier_rests_on_an_extended_curve_in": "HISS", "barrier_on_the_curves_eV": {"HSE06": 0.0, "DD-r²SCAN": 0.0, "HISS": 0.06, "r²SCAN": 0.03}, "Marcus's_barrier_eV": {"HSE06": 0.01, "DD-r²SCAN": 0.0, "HISS": 0.02, "r²SCAN": 0.05}, "absorbed_light_that_frees_the_carrier_eV": {"HSE06": 2.11, "DD-r²SCAN": 2.41, "HISS": 2.72, "r²SCAN": 1.3}, "doubts_on_the_cross_section": "A value over 1.3e-14 cm² passes what s-wave scattering allows at 300 K, so it only shows that the capture is very fast.", "direct_multiphonon_cross_section_at_300_K_cm²": {"HSE06": 1.8e-14, "DD-r²SCAN": 2.3e-14, "HISS": 3.5e-15, "r²SCAN": 7.7e-15}, "its_range_among_the_hybrids_in_decades": 0.8, "in_HSE06": {"coupling_eV_per_u½Å": 0.0058, "coupling_taken_at": "Hg_Zr(0)", "Sommerfeld_factor_at_300_K": 13.0, "coefficient_at_300_K_cm³_per_s": 1.1e-07, "cross_section_cm²": {"150 K": 4e-14, "450 K": 1e-14}, "its_activation_energy_near_300_K_eV": -0.03}}, "agreement_between_methods": {"the_level_lies": {"in the gap's lower half": "HSE06, DD-r²SCAN, HISS and r²SCAN"}, "the_lower_barrier_on_the_curves_is": {"the hole's": "HSE06, DD-r²SCAN, HISS and r²SCAN"}, "the_electron's_capture_is": {"inverted": "HSE06, DD-r²SCAN, HISS and r²SCAN"}, "the_hole's_capture_is": {"not inverted": "HSE06, DD-r²SCAN, HISS and r²SCAN"}, "range_of_λ_among_the_hybrids_as_percent_of_its_mean": 42}, "atoms_in_HSE06": {"orbital_that_takes_the_carrier": "By Löwdin's projections at x = 0.5 and one k-point, which can make like atoms differ, it has 21% on O2 (mostly p), 21% on Hg1 (mostly d), 17% on O1 (mostly p), 12% on O3 (mostly p) and 12% on O4 (mostly p), and 2% on the half of the atoms that is furthest from the defect.", "bonds_and_near_distances_that_change_most_Å_from_0_to_-1": ["O4–Hg1 2.093 → 2.320", "O3–Zr2 2.477 → 2.253", "O2–Hg1 2.000 → 2.190", "O3–Hg1 2.075 → 2.216", "Zr1–O4 2.348 → 2.212", "O1–Hg1 1.985 → 2.112"], "columns": "atom | place at x = 0, in Å from the defect's middle | move to x = 1, in Å | moments at x = 0 and 1, in μB | Bader charges likewise", "nearest_atoms": ["Hg1 | 0.00 0.00 0.00 | 0.02 -0.03 0.14 | 0.00 0.20 | 1.57 1.33", "O1 | -1.74 0.95 -0.07 | -0.07 0.04 -0.05 | 0.00 0.18 | -1.08 -1.17", "O2 | -0.74 -0.85 -1.65 | 0.00 0.01 -0.10 | 0.00 0.35 | -1.06 -1.09", "O3 | 0.79 1.20 1.50 | 0.02 0.16 0.17 | 0.00 0.08 | -1.17 -1.28", "O4 | 1.60 -1.16 -0.69 | 0.11 -0.14 -0.14 | 0.00 0.10 | -1.18 -1.30", "O5 | -1.13 -1.80 1.02 | 0.00 -0.01 -0.02 | 0.00 -0.01 | -1.28 -1.27", "O6 | 1.40 1.62 -1.14 | -0.05 -0.04 0.05 | 0.00 0.00 | -1.34 -1.34", "Zr1 | 0.54 -2.36 -2.40 | 0.02 0.02 0.00 | 0.00 0.00 | 2.74 2.73", "Zr2 | -0.37 2.91 2.87 | 0.03 -0.02 -0.01 | 0.00 0.00 | 2.72 2.73"]}, "curves_in_HSE06": {"columns": "x | Q in u½Å | the cell's energy in eV above its own minimum, of Hg_Zr(0) | of Hg_Zr(-1). Brackets mark a point that the curve leaves out, as one charge's electrons are changing their state there or before it, and a dash one that wasn't obtained.", "points": ["-1.36 | -4.07 | 2.629 | 6.738", "-1.05 | -3.13 | 1.429 | 4.783", "-0.73 | -2.17 | 0.632 | 3.192", "-0.40 | -1.20 | 0.177 | 1.965", "0.00 | 0.00 | 0.000 | 0.915", "0.25 | 0.75 | 0.056 | 0.487", "0.50 | 1.49 | 0.209 | 0.205", "0.75 | 2.24 | 0.433 | 0.049", "1.00 | 2.99 | 0.708 | 0.000", "1.42 | 4.24 | 1.205 | 0.122", "1.94 | 5.79 | (1.820) | 0.591", "2.45 | 7.31 | – | 1.444", "2.90 | 8.67 | – | 2.643"]}, "host_crystal": {"primitive_cell_Å": ["5.1534 0.0000 -0.0098", "0.0000 5.2249 0.0000", "-0.8617 0.0000 5.2606"], "supercell_matrix": [[-1, -2, -1], [1, -2, 1], [-2, 1, 1]], "nearest_image_Å": 12.5, "means_over_directions_in_r²SCAN": {"optical_permittivity": 4.86, "static_permittivity": 20.1, "mean_longitudinal_optical_phonon_meV": 87}, "masses_of_one_band_and_valley_in_HSE06": {"electron": {"density_of_states": 3.1, "harmonic_mean": 1.4}, "hole": {"density_of_states": 3.3, "harmonic_mean": 2.6}}}, "notes_on_the_results": {"notes_with_values_in_HSE06_unless_they_name_another_method": ["This Hg_Zr(0) lies 0.50 eV above the lowest that was found at that charge, and so is metastable. The level between the two charges' lowest states is at 1.43 eV from the valence band's edge.", "At the other charge's structure Hg_Zr(0) has a lower electronic state than the one whose values are given: by 0.32 eV in HSE06 (net spin 2 μB), 0.71 eV in DD-r²SCAN (net spin 2 μB), 1.16 eV in HISS (net spin 2 μB) and 0.15 eV in r²SCAN (net spin 2 μB).", "Hg_Zr(-1) is never the lowest charge (a negative U), by at least 0.04 eV: 0 and -2 are equal at 1.39 eV from the valence band's edge.", "In HISS the carrier changes its orbital on the defect between the minima. The curves keep to one orbital, so barriers beyond that change are less sure."]}, "run_times": ["HSE06 relaxation and search for lower electronic states in our DFT code, 4 runs (144 atoms): 21 to 26 s each on one H200.", "HSE06 in our DFT code: both charges' relaxations, the points of both curves, and the searches for lower electronic states (144 atoms): 187 s on one H200.", "HSE06 relaxation of the perfect supercell, and band edges in the primitive cell, in our DFT code (144 atoms): 16 s on one H200.", "HSE06 electron–phonon couplings with the band edges in our DFT code (144 atoms): 120 s on one H200.", "DD-r²SCAN in our DFT code: both charges' relaxations, the points of both curves, and the searches for lower electronic states (144 atoms): 299 s on one H200.", "DD-r²SCAN relaxation of the perfect supercell, and band edges in the primitive cell, in our DFT code (144 atoms): 24 s on one H200.", "HISS in our DFT code: both charges' relaxations, the points of both curves, and the searches for lower electronic states (144 atoms): 258 s on one H200.", "HISS relaxation of the perfect supercell, and band edges in the primitive cell, in our DFT code (144 atoms): 33 s on one H200.", "r²SCAN in our DFT code: both charges' relaxations, the points of both curves, and the searches for lower electronic states (144 atoms): 768 s on 32 vCPUs (Intel Xeon).", "r²SCAN relaxation of the perfect supercell, and band edges in the primitive cell, in our DFT code (144 atoms): 12 s on 32 vCPUs (AMD EPYC)."]}